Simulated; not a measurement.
{"formula": "Nb3Si2", "space_group": "P4/mbm", "property": "surface energy and work function", "of": {"face": "(1 1 0)", "termination": "half a plane of Nb2Si2, with Si at 1.21 Å beneath it as cut"}, "method": {"name": "r²SCAN on a slab", "program": "dft", "known_error": "In our r²SCAN tests, work functions were 0.2 eV too low on average and up to 0.7 (37 faces of 16 crystals), and five elements' mean surface energies within 21% of measurement; compounds' are untested."}, "notes": ["The surface stress is rough: in our test on one face of a metal, it went from 0.8 to 1.9 N/m with the mesh and the thickness.", "The cut leaves half of one plane on each side, and a face that ends in a whole plane can have very different values.", "The cut breaks 30.0 Nb–Nb (3.05 to 3.53 Å), 30.0 Nb–Si (2.65 to 2.68 Å) and 6.0 Si–Si (2.42 Å) bonds per nm², for the two new faces together.", "The slab is bare and stoichiometric. A learned potential (PET-OMat) chose its cut and starting positions, from which r²SCAN relaxed it. A reconstruction may have been missed, and no other thickness was tried."], "values": {"surface_energy_J_per_m2": 2.53, "work_function_eV": 4.44, "tensile_surface_stress_averaged_over_directions_N_per_m": 2.7, "outer_atoms_move_out_from_slab_middle_A": {"Nb": -0.34, "Si": -0.11}}, "structure": {"cell": {"a": 6.732, "c": 3.503}, "sites": [["Nb", "2a", 0, 0, 0], ["Nb", "4h", 0.1718, 0.6718, 0.5], ["Si", "4g", 0.3729, 0.8729, 0]], "relaxed_in": "r²SCAN", "starting_structure": "a calculated one from the Materials Project", "slab": {"atoms": 30, "thickness_A": 14.3, "surface_cell": {"a": 3.5, "b": 9.52, "gamma": 90.0}}}, "ground_state": {"method": "r²SCAN", "program": "dft", "energy_above_hull_meV_per_atom": 16, "magnetic_order": "none"}, "notes_on_the_results": {"notes": ["Another cut of this face gives 2.46 J/m², as the mean of its two sides.", "Another cut of this face gives 2.42 J/m², as the mean of its two sides."]}, "run_times": {"this_property": ["The learned potential PET-OMat, screening and relaxations of candidate slabs, 4 runs (at most 112 atoms): from 28 s (1 face) to 2.8 min (11 faces) on 16 vCPUs, summing to 4.8 min.", "r²SCAN relaxation in a fixed cell, 6 runs (cell with vacuum): from 90 s (20 atoms, 66 k-points, 5 steps) to 5.8 min (60 atoms, 24 k-points, 5 steps) on 16 vCPUs, summing to 16 min.", "r²SCAN single point, 11 runs: from 8 s (10 atoms, 1,440 k-points) to 2.0 min (60 atoms, 48 k-points, cell with vacuum) on 16 vCPUs, summing to 7.7 min.", "Together these used 7.5 vCPU-hours.", "These runs were for 6 cuts of its faces together."]}}